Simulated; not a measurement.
{"formula": "Na3VB6O13", "space_group": "P2_12_12_1", "property": "relaxed structure and ground state", "method": {"name": "SCAN", "program": "VASP 6.6.1", "in_general": "The crystal is relaxed with density functional theory in VASP, a plane-wave PAW code, using SCAN, a meta-GGA functional, with spin. DFT starts from a learned potential's guess (PET-MAD or PET-OMat) where that lies near the starting structure, and from the starting structure too where the guess goes far. A few collinear magnetic orders are tried wherever a moment survives, and the relaxation keeps the starting symmetry unless such an order lowers it. All this is at 0 K, for perfectly ordered crystals, without zero-point energy, spin–orbit coupling, a Hubbard U or long-range dispersion forces. VASP gives the energies, forces and stresses, and our own optimiser moves the atoms and the cell, with the stress corrected for the finite cutoff."}, "values": {"volume_Å3_per_atom": 10.4, "density_g_per_cm3": 2.73, "formation_energy_eV_per_atom": -2.578, "band_gap_eV": 3.85, "least_direct_gap_eV": 3.85, "magnetic_order": "none"}, "structure": {"cell": {"a": 7.625, "b": 10.144, "c": 12.375}, "sites": [["Na", "4a", 0.1319, 0.0041, 0.0183], ["Na", "4a", 0.2319, 0.2902, 0.2645], ["Na", "4a", 0.2444, 0.726, 0.2629], ["V", "4a", 0.05, 0.9896, 0.7464], ["B", "4a", 0.0347, 0.6298, 0.0786], ["B", "4a", 0.0346, 0.3706, 0.0772], ["B", "4a", 0.0932, 0.0013, 0.273], ["B", "4a", 0.195, 0.2735, 0.506], ["B", "4a", 0.1976, 0.7266, 0.5053], ["B", "4a", 0.2285, 0.5014, 0.9426], ["O", "4a", 0.0265, 0.8444, 0.8037], ["O", "4a", 0.028, 0.1175, 0.3098], ["O", "4a", 0.0449, 0.1007, 0.8432], ["O", "4a", 0.035, 0.8842, 0.3129], ["O", "4a", 0.1047, 0.8403, 0.4976], ["O", "4a", 0.1147, 0.5003, 0.0425], ["O", "4a", 0.112, 0.1566, 0.4917], ["O", "4a", 0.1243, 0.5169, 0.844], ["O", "4a", 0.1532, 0.3853, 0.4485], ["O", "4a", 0.1681, 0.729, 0.0768], ["O", "4a", 0.1711, 0.2731, 0.0802], ["O", "4a", 0.1718, 0.6211, 0.4374], ["O", "4a", 0.2245, 0.0013, 0.1967]], "relaxed_in": "SCAN", "starting_structure": "a measured one from the Crystallography Open Database", "before_relaxation": {"space_group": "P2_12_12_1", "cell": {"a": 7.736, "b": 10.188, "c": 12.57}, "sites": [["Na", "4a", 0.1306, 0.0018, 0.0246], ["Na", "4a", 0.2315, 0.2884, 0.2622], ["Na", "4a", 0.236, 0.721, 0.2615], ["V", "4a", 0.0479, 0.9927, 0.7483], ["B", "4a", 0.0315, 0.6298, 0.0751], ["B", "4a", 0.0324, 0.3701, 0.0746], ["B", "4a", 0.096, 0.0005, 0.2776], ["B", "4a", 0.1987, 0.2742, 0.5053], ["B", "4a", 0.1994, 0.726, 0.5051], ["B", "4a", 0.225, 0.5015, 0.9411], ["O", "4a", 0.0269, 0.8519, 0.8116], ["O", "4a", 0.0315, 0.117, 0.3147], ["O", "4a", 0.0365, 0.1083, 0.8386], ["O", "4a", 0.0358, 0.884, 0.3163], ["O", "4a", 0.108, 0.8393, 0.4981], ["O", "4a", 0.11, 0.4998, 0.0392], ["O", "4a", 0.1118, 0.1585, 0.4954], ["O", "4a", 0.124, 0.5103, 0.8428], ["O", "4a", 0.1614, 0.3841, 0.4459], ["O", "4a", 0.1652, 0.7283, 0.0754], ["O", "4a", 0.1669, 0.2728, 0.077], ["O", "4a", 0.1709, 0.6195, 0.4392], ["O", "4a", 0.2247, 0.0007, 0.2017]]}}, "measured": ["The calculation began from the structure of COD 4502270 (Fan et al., Crystal Growth & Design, 2009, doi:10.1021/cg900877h)."], "notes_on_the_results": {"notes": ["Relaxed Na₃VB₆O₁₃: space group P2_12_12_1, 92 atoms in the primitive cell, 10.40 Å³ per atom, 2.73 g/cm³", "Neighbours: Na1 has 9 O at 2.32 to 3.21 Å [5 more O at 3.76 to 3.87 Å]. Na2 has 7 O (6 at 2.33 to 2.55 and 1 at 2.95 Å) [1 more O at 3.05 Å]. Na3 has 8 O at 2.35 to 2.91 Å [1 more O at 3.30 Å]. V has 4 O at 1.64 to 1.83 Å [VO₄ tetrahedron, uneven bonds, angles 103 to 119°]. B1, B2 and B6 have 4 O at 1.43 to 1.52 Å. B3, B4 and B5 have 3 O at 1.36 to 1.38 Å. O1 and O3 have 1 V at 1.64 to 1.65 Å and 3 Na (2 at 2.34 to 2.58 and 1 at 2.95 to 3.21 Å). O2, O4, O9 and O12 have 2 B at 1.36 to 1.47 Å (121 to 124° apart) and 2 Na at 2.35 to 2.66 Å. O5 and O7 have 2 B at 1.36 to 1.44 Å (127 to 128° apart) and 1 Na at 2.57 Å. O6 has 3 B (2 at 1.51 and 1 at 1.52 Å). O8 and O13 have 1 B at 1.38 to 1.47 Å, 1 V at 1.76 to 1.83 Å (B–O–V 117 to 157°) and 2 Na (1 at 2.32 to 2.45 and 1 at 2.84 to 2.91 Å). O10 and O11 have 2 B at 1.36 to 1.44 Å (121 to 123° apart) and 2 Na (1 at 2.33 to 2.37 and 1 at 2.85 to 2.90 Å). The shortest Na–B distance is 2.88 Å, Na–V 3.20 Å and Na–Na 3.70 Å.", "DFT ends in this structure both from the starting structure and from a learned potential's guess.", "Formation energy: −2.578 eV per atom, from bcc Na (space group Im-3m), bcc V (space group Im-3m, ferromagnetic in SCAN, unlike the real metal), α-rhombohedral B (space group R-3m) and O₂ molecules.", "Magnetism: no moments survive from a start with parallel spins.", "Band gap (SCAN): 3.85 eV, direct, at Γ."]}, "run_times": {"this_calculation": ["The learned potential PET-OMat, first guess at the structure, which DFT may not use (92 atoms): 46 s on 4 vCPUs (AMD EPYC).", "VASP, SCAN single point, 3 runs (92 atoms): from 57 min (8 k-points, spin-polarised, light settings) to 78 min (24 k-points) on 16 vCPUs, summing to 3.2 h.", "The learned potential PET-OMat, finite-difference Hessian to precondition DFT's relaxation, 2 runs (92 atoms): 45 to 50 s each on 4 vCPUs (AMD EPYC).", "VASP, SCAN relaxation (92 atoms, 8 k-points, 11 steps): 1.8 h on 32 vCPUs (AMD EPYC).", "VASP, SCAN relaxation (92 atoms, 4 k-points, 8 steps): 2.3 h on 16 vCPUs (AMD EPYC).", "VASP, SCAN single point with band energies (92 atoms, 12 k-points, bands at 49 k-points): 3.5 h on 16 vCPUs (AMD EPYC).", "Together these used 200 vCPU-hours."]}}